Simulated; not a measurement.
{"material": "amorphous Zn₄₅In₃₉W₁₆ oxide", "nominal_atomic_percent": {"In": 15.51, "O": 60.24, "W": 6.36, "Zn": 17.89}, "how_its_cells_were_made": "The learned potential PET-MAD-S 1.6 cooled 6 melts of about 100 atoms (starting temperature 2900 to 3400 K) at 63 to 220 K/ps, with its pressure corrected to DFT's, to 45% of their starting temperature, and then to 300 K in a few ps. VASP, in r²SCAN+rVV10 without spin, then relaxed each glass's atoms and volume at 0 K. Springs kept the hot anions from pairing. So fast a quench leaves more disorder than a real glass has, and the composition may really crystallise or unmix.", "cells": 6, "density": {"method": "The volume that VASP's r²SCAN+rVV10 gave after the learned potential's quench.", "known_error": "It was 4% from the measured density (root mean square) in 45 oxide glasses and dense films.", "g_per_cm3": 6.56}, "thermal_conductivity": {"method": "Calculated by the harmonic theory of Allen and Feldman, in r²SCAN+rVV10 without spin, by our plane-wave PAW DFT code. That relaxed each cell's atoms again at its volume, to 0.003 eV/Å, and found its force constants by perturbation theory, at 500 eV and Γ. They were interpolated to 4×4×4 wavevectors, with the long-ranged forces of the Born charges. A mode's diffusivity sums its couplings to the others by the heat flux, and we gave that sum's delta function a Gaussian's standard deviation of 0.93 to 1 meV, which is four spacings of the lower half of the modes. The modes have Bose–Einstein statistics, and the structure is frozen at every temperature. Anharmonicity, the long free paths of sound waves, any electrons' heat and a film's interfaces are left out.", "known_error": "It usually reads low, and it failed its check on films. For about 55 bulk oxide glasses at room temperature, it gave a median 0.8 of the measured value, and 0.65 to 1.1 for eight in ten. About a quarter of those were measured as diffusivities, which we multiplied by our own heat capacities. For 19 oxide and nitride films the median was 0.8 too, but that range was 0.5 to 1.6, and it predicted the changes between one laboratory's films no better than assuming none. In–Zn and In–Ga–Zn oxides read 0.45 to 0.75, and no oxide of Hf or Zr could be checked. Other temperatures are nearly unchecked, and the cold values can be much lower still, as Si₃N₄'s was at 100 K.", "numerical_tests": "In tests on three to fourteen oxide cells each, other k-points, a higher cutoff or HSE06 moved the value at 300 K by under 2%. Twice the atoms moved Al₂O₃'s by 2%, and SiO₂'s by −1 ± 8%. VASP's force constants, with our own sum, agreed within 3% in two cells.", "at_300_k_w_per_m_k": 0.694, "its_standard_error_over_the_cells": 0.01, "by_cell_at_300_k_w_per_m_k": {"1": 0.708, "2": 0.656, "3": 0.667, "4": 0.707, "5": 0.735, "6": 0.691}, "thermal_diffusivity_at_300_k_mm2_per_s": 0.276, "by_temperature_w_per_m_k": {"100 K": 0.41, "150 K": 0.526, "200 K": 0.604, "250 K": 0.657, "300 K": 0.694, "400 K": 0.739, "500 K": 0.763, "600 K": 0.778}}, "minimum_thermal_conductivity": {"method": "Cahill and Pohl's formula, for comparison, with the speeds of sound from Voigt's averages of VASP's r²SCAN+rVV10 elastic constants. For those a learned potential proposed how the ions follow a strain.", "known_error": "For about 75 oxides and nitrides, the value at 300 K was a median 1.0 times the measured one, and 0.7 to 1.6 for eight in ten. Such cells' Young's moduli average about a fifth under the measured ones, so the speeds are probably a tenth low.", "longitudinal_and_transverse_speeds_km_per_s": [4.49, 2.22], "at_300_k_w_per_m_k": 0.83, "at_high_temperature_w_per_m_k": 0.9}, "thermodynamics": {"method": "Our harmonic sums over the same r²SCAN+rVV10 modes of our DFT code, at constant volume.", "known_error": "They weren't checked against measurements. They leave out anharmonicity, expansion, the glass transition and the configurational entropy.", "heat_capacity_j_per_g_k": {"100 K": 0.183, "150 K": 0.258, "200 K": 0.314, "250 K": 0.354, "300 K": 0.384, "400 K": 0.422, "500 K": 0.443, "600 K": 0.456}, "vibrational_entropy_at_300_k_j_per_k_and_mole_of_atoms": 22.9, "zero_point_energy_mev_per_atom": 62.5}, "vibrations": {"method": "Our sums over the same harmonic r²SCAN+rVV10 modes and Allen–Feldman diffusivities of our DFT code, with the cells pooled. A participation ratio is 1 where all atoms share a mode's energy equally.", "known_error": "They weren't checked against measurements. In four cells of various glasses, VASP's wavenumbers agreed within about 5 cm⁻¹ (root mean square). So small a cell describes the lowest band poorly, and overstates a localised mode's participation ratio.", "columns": ["per cent of the modes", "their mean diffusivity in mm²/s", "per cent of the conductivity at 300 K", "their mean participation ratio at Γ", "per cent of the infrared intensity at Γ, by the Born charges of every cell"], "by_wavenumber_per_cm": {"0 to 100": [13.5, 0.443, 27.5, 0.29, 1.6], "100 to 200": [22.5, 0.329, 32.9, 0.35, 6.6], "200 to 300": [15.2, 0.215, 13.6, 0.35, 10.7], "300 to 400": [13.1, 0.2, 9.7, 0.27, 20.8], "400 to 500": [11.8, 0.213, 8.1, 0.22, 21.1], "500 to 600": [9.9, 0.193, 5.2, 0.17, 12.3], "600 to 700": [6.8, 0.133, 2.0, 0.1, 9.1], "700 to 800": [3.2, 0.135, 0.7, 0.07, 9.2], "800 to 900": [2.5, 0.101, 0.3, 0.06, 6.6], "900 to 1000": [1.4, 0.015, 0.0, 0.03, 1.7], "1000 to 1100": [0.1, 0.01, 0.0, 0.02, 0.1]}}, "dielectric_response": {"method": "Perturbation theory in r²SCAN+rVV10 by our DFT code, on a shifted 2×2×2 mesh, with the ions' part from the harmonic modes at Γ. One soft mode can dominate that part in a cell, so these are medians over every cell.", "known_error": "These weren't themselves checked against measurements. In 356 oxide cells both constants were a median 2% above those of a method in VASP, whose static constant erred by about 25% against measured oxides. That one was 1.6 to 1.8 times too high for five of nine films with much La or Zr, and only 0.4 to 0.6 of the four highest measured constants, those of Nb₂O₅, SrTa₂O₆, LaLuO₃ and a bismuth borate.", "electronic_dielectric_constant": 4.3, "static_dielectric_constant": 16.5, "mean_born_charges_e": {"In": 3.33, "O": -2.09, "W": 5.5, "Zn": 2.22}}, "notes_on_the_results": {"remarks": ["2 of the 6 melts showed Bragg peaks at first, and ended amorphous only when cooled again, faster."]}, "run_times": ["r²SCAN+rVV10 relaxation, perturbation theory with a field and Allen–Feldman sums in our DFT code, 6 runs (99 to 104 atoms): 567 to 716 s each on 16 vCPUs (AMD EPYC)."]}